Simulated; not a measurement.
{"material": "amorphous Sn₀.₆Ta₀.₄O₂.₂ on GaN", "family": "amorphous insulators on GaN and silicon carbide", "design": {"channel": "GaN", "host": "Sn", "guest": "Ta", "share": 0.4, "nitrogen": 0}, "what": "one cell of amorphous Sn₀.₆Ta₀.₄O₂.₂", "formula": "Sn21Ta14O77", "method": "Quenched from the melt with the learned potential PET-MAD, which also gave the vibrations, and relaxed with its cell in r²SCAN (our DFT code). The gap with vibrations is from one snapshot, so its difference from the gap at rest is noisy. A gap is at Γ. It passes over one filled level for every 20 anions, and up to as many empty ones that are spread over fewer than ten atoms. The optical permittivity is from r²SCAN in VASP.", "check_against_measurements": {"summary": "Barriers for holes were compared with 18 photoemission values from three groups, mostly of simple oxides on GaN. A change of insulator within one group's values was 0.63 eV off, against 1.03 eV for predicting no change, but among the metal oxides alone it was hardly better than predicting no change. Barriers for electrons failed the same check (1.6 eV off, no better than no change), and oxynitrides, the interface's own dipole and the other properties are unchecked.", "properties": {"barrier for holes": {"bar": "missed, with an error in a change of 0.63 eV, where 0.5 was allowed and predicting no change gives 1.03", "least_change_taken_as_resolved": "0.65 eV"}}, "failed": {"barrier for electrons": "an error in a change of 1.63 eV, against a bar of 0.50 and 1.60 for predicting no change"}}, "known_limit": "Against 12 measured cases on GaN and SiC, ten of this method's conduction edges were within about 0.8 eV, as often high as low. MgO's was about 3 eV too low, and that of an oxide of Al and Ti 1.5 eV too high. So a change in the barrier for electrons between insulators was no better than predicting none.", "caveats": ["By our own rule, a cell is partly crystallised if its cations' strongest Bragg peak is over half a perfect crystal's. Glassy ones have 0.15 to 0.4 of it, and some lie between.", "The hybrid's gaps of these glasses can miss those of real films by about 2 eV either way. Silica's is 9.9 eV against a measured 8.9 (Afanas'ev and Stesmans, 2000), and MgO's barriers on GaN are 2.3 eV for holes and 0.1 for electrons, against a measured 1.2 and 2.8 (Supardan and colleagues, 2019)."], "quench_ps": 15.0, "partly_crystallised": false, "density_g_cm3": 6.674, "optical_permittivity_zz": 3.946, "gap_ev": {"r2scan": 2.615, "hse06": 3.664, "dielectric_dependent_pbe0": 4.443, "dielectric_dependent_pbe0_with_vibrations": 4.289}, "cations": {"Sn": {"anions_around": 5.714, "median_bond_angstrom": 2.064}, "Ta": {"anions_around": 5.643, "median_bond_angstrom": 1.964}}, "largest_force_left_ev_angstrom": 0.043, "structure_from_learned_potential": {"lattice_angstrom": [[11.632, 0.0, 0.0], [0.0, 11.632, 0.0], [0.0, 0.0, 11.632]], "sites_fractional": [["Sn", 0.3978, 0.7527, 0.5876], ["O", 0.2868, 0.0074, 0.4774], ["O", 0.7391, 0.4592, 0.7009], ["O", 0.2845, 0.6935, 0.1359], ["O", 0.5817, 0.5567, 0.0897], ["Sn", 0.5765, 0.7716, 0.3372], ["Sn", 0.1546, 0.0915, 0.3834], ["O", 0.8408, 0.413, 0.3683], ["O", 0.9244, 0.8437, 0.4857], ["O", 0.0924, 0.5818, 0.1692], ["O", 0.6504, 0.657, 0.8597], ["Ta", 0.2754, 0.8174, 0.0118], ["Ta", 0.4729, 0.1272, 0.8252], ["O", 0.837, 0.7574, 0.0031], ["O", 0.8803, 0.3136, 0.7752], ["O", 0.5164, 0.9205, 0.266], ["O", 0.3984, 0.2295, 0.1757], ["O", 0.3133, 0.5015, 0.2831], ["O", 0.9034, 0.0956, 0.6897], ["Sn", 0.8777, 0.2457, 0.2787], ["O", 0.7271, 0.1935, 0.339], ["O", 0.6438, 0.3632, 0.4946], ["Sn", 0.9565, 0.522, 0.2724], ["Sn", 0.5752, 0.8234, 0.8484], ["O", 0.3561, 0.5059, 0.9997], ["O", 0.3084, 0.664, 0.7106], ["O", 0.6986, 0.7655, 0.2193], ["O", 0.8161, 0.5276, 0.1672], ["O", 0.4968, 0.5109, 0.7905], ["O", 0.3728, 0.9447, 0.0451], ["Ta", 0.845, 0.7476, 0.8398], ["Ta", 0.2032, 0.5362, 0.0368], ["O", 0.3314, 0.1619, 0.9288], ["O", 0.3389, 0.1208, 0.7157], ["O", 0.1192, 0.2796, 0.6696], ["Sn", 0.4993, 0.5844, 0.9469], ["Sn", 0.714, 0.1468, 0.0309], ["O", 0.1243, 0.4284, 0.9551], ["Ta", 0.7496, 0.8545, 0.1008], ["O", 0.3212, 0.3547, 0.794], ["O", 0.4726, 0.5618, 0.5836], ["O", 0.1, 0.5773, 0.705], ["Ta", 0.8351, 0.4337, 0.8726], ["Sn", 0.0558, 0.2956, 0.0622], ["O", 0.7072, 0.5743, 0.5176], ["O", 0.9134, 0.8776, 0.1893], ["Sn", 0.9757, 0.0764, 0.8453], ["Sn", 0.2133, 0.6456, 0.2909], ["Ta", 0.979, 0.8293, 0.3343], ["Ta", 0.5935, 0.2775, 0.3746], ["O", 0.5303, 0.6124, 0.3358], ["Sn", 0.2121, 0.2223, 0.7993], ["O", 0.305, 0.037, 0.267], ["O", 0.9534, 0.9746, 0.9727], ["Ta", 0.8206, 0.7109, 0.517], ["Ta", 0.425, 0.9975, 0.3733], ["Sn", 0.344, 0.4923, 0.7022], ["O", 0.506, 0.1324, 0.4048], ["Sn", 0.6258, 0.5916, 0.6882], ["O", 0.4335, 0.7427, 0.9308], ["O", 0.6983, 0.7918, 0.4541], ["O", 0.9164, 0.5717, 0.5333], ["O", 0.4646, 0.8506, 0.4578], ["O", 0.3151, 0.6712, 0.4423], ["O", 0.1531, 0.8874, 0.0886], ["O", 0.5058, 0.9776, 0.8205], ["O", 0.6204, 0.8592, 0.0111], ["O", 0.905, 0.6809, 0.335], ["O", 0.2308, 0.8551, 0.8611], ["O", 0.9167, 0.3805, 0.9954], ["O", 0.6062, 0.3807, 0.2495], ["O", 0.5462, 0.75, 0.6834], ["O", 0.1789, 0.6622, 0.9367], ["O", 0.0963, 0.5395, 0.3857], ["Ta", 0.3073, 0.3309, 0.2612], ["O", 0.987, 0.186, 0.4019], ["O", 0.994, 0.36, 0.2171], ["O", 0.1484, 0.8459, 0.635], ["O", 0.7988, 0.1321, 0.8838], ["O", 0.9893, 0.7973, 0.8016], ["O", 0.2668, 0.4627, 0.5484], ["O", 0.8111, 0.2568, 0.5679], ["O", 0.071, 0.208, 0.9108], ["O", 0.9739, 0.3821, 0.5516], ["O", 0.1345, 0.0541, 0.7714], ["O", 0.0516, 0.9893, 0.2983], ["O", 0.1056, 0.0746, 0.5478], ["O", 0.1553, 0.1373, 0.1162], ["O", 0.8844, 0.5837, 0.851], ["O", 0.7427, 0.018, 0.1301], ["Sn", 0.4153, 0.5254, 0.4251], ["Sn", 0.1488, 0.7302, 0.7702], ["O", 0.7537, 0.281, 0.1266], ["O", 0.5573, 0.1611, 0.9671], ["O", 0.592, 0.1909, 0.7294], ["O", 0.2071, 0.372, 0.141], ["Sn", 0.3209, 0.0977, 0.0923], ["O", 0.3637, 0.9018, 0.659], ["Sn", 0.9917, 0.2091, 0.5782], ["Sn", 0.0937, 0.5036, 0.5552], ["Ta", 0.6915, 0.444, 0.1226], ["Sn", 0.7606, 0.2, 0.7239], ["O", 0.7896, 0.7105, 0.6736], ["O", 0.7408, 0.8712, 0.8158], ["O", 0.9417, 0.1593, 0.1369], ["O", 0.4314, 0.3555, 0.3859], ["Sn", 0.0298, 0.0043, 0.1219], ["O", 0.6928, 0.4179, 0.9527], ["O", 0.2146, 0.2484, 0.3579], ["Ta", 0.226, 0.984, 0.644], ["Ta", 0.8063, 0.4325, 0.5332], ["O", 0.1288, 0.7831, 0.3392]]}, "structure_after_r2scan": {"lattice_angstrom": [[11.374, -0.186, 0.245], [-0.186, 11.531, 0.037], [0.245, 0.037, 11.88]], "sites_fractional": [["Sn", 0.4101, 0.7592, 0.5887], ["O", 0.2842, 0.996, 0.4727], ["O", 0.7391, 0.4655, 0.7001], ["O", 0.2899, 0.6852, 0.1307], ["O", 0.5766, 0.5318, 0.0931], ["Sn", 0.5861, 0.774, 0.3341], ["Sn", 0.1628, 0.0915, 0.3849], ["O", 0.8548, 0.4109, 0.3782], ["O", 0.9431, 0.8451, 0.4822], ["O", 0.0934, 0.5878, 0.1738], ["O", 0.6607, 0.6642, 0.8519], ["Ta", 0.2805, 0.8161, 0.015], ["Ta", 0.455, 0.1224, 0.8194], ["O", 0.8212, 0.7526, 0.9915], ["O", 0.8717, 0.31, 0.7825], ["O", 0.5105, 0.9108, 0.258], ["O", 0.4093, 0.2399, 0.1711], ["O", 0.3266, 0.5088, 0.2918], ["O", 0.8944, 0.0861, 0.6943], ["Sn", 0.8933, 0.2414, 0.2978], ["O", 0.7337, 0.1912, 0.3405], ["O", 0.6488, 0.3613, 0.4973], ["Sn", 0.9543, 0.5227, 0.2702], ["Sn", 0.5854, 0.8331, 0.8514], ["O", 0.3538, 0.5097, 0.9819], ["O", 0.3194, 0.676, 0.7196], ["O", 0.6927, 0.7669, 0.1982], ["O", 0.8163, 0.5199, 0.1702], ["O", 0.4928, 0.5184, 0.7858], ["O", 0.3735, 0.9465, 0.0504], ["Ta", 0.8466, 0.7471, 0.8329], ["Ta", 0.2038, 0.5329, 0.041], ["O", 0.3097, 0.1572, 0.9198], ["O", 0.3275, 0.1189, 0.7129], ["O", 0.1106, 0.2763, 0.6792], ["Sn", 0.5169, 0.5746, 0.9458], ["Sn", 0.6703, 0.1017, 0.0268], ["O", 0.107, 0.4208, 0.9713], ["Ta", 0.7709, 0.8649, 0.0993], ["O", 0.3069, 0.3551, 0.7945], ["O", 0.4757, 0.5784, 0.5837], ["O", 0.1252, 0.5665, 0.7079], ["Ta", 0.8211, 0.4411, 0.8574], ["Sn", 0.0136, 0.294, 0.0508], ["O", 0.7149, 0.5749, 0.5184], ["O", 0.9169, 0.8754, 0.1915], ["Sn", 0.9542, 0.0483, 0.848], ["Sn", 0.2212, 0.644, 0.2921], ["Ta", 0.9905, 0.8311, 0.3313], ["Ta", 0.5994, 0.2827, 0.3736], ["O", 0.5406, 0.6132, 0.344], ["Sn", 0.1941, 0.217, 0.8053], ["O", 0.3085, 0.0416, 0.2656], ["O", 0.9326, 0.97, 0.9936], ["Ta", 0.8288, 0.7124, 0.5127], ["Ta", 0.4263, 0.9947, 0.3657], ["Sn", 0.328, 0.5008, 0.7126], ["O", 0.5089, 0.1315, 0.3948], ["Sn", 0.6246, 0.6003, 0.6845], ["O", 0.4559, 0.742, 0.9443], ["O", 0.7146, 0.7949, 0.4409], ["O", 0.9272, 0.5748, 0.5411], ["O", 0.48, 0.8558, 0.4574], ["O", 0.3148, 0.6759, 0.4468], ["O", 0.1473, 0.8787, 0.0862], ["O", 0.5079, 0.9783, 0.8057], ["O", 0.6459, 0.9157, 0.9954], ["O", 0.9083, 0.6808, 0.3385], ["O", 0.2467, 0.8537, 0.8668], ["O", 0.8699, 0.3854, 0.0014], ["O", 0.6332, 0.3828, 0.2542], ["O", 0.5567, 0.7633, 0.686], ["O", 0.1733, 0.6574, 0.9392], ["O", 0.0993, 0.538, 0.385], ["Ta", 0.3165, 0.3395, 0.2584], ["O", 0.9928, 0.1814, 0.4142], ["O", 0.9937, 0.3603, 0.2101], ["O", 0.1463, 0.838, 0.643], ["O", 0.7779, 0.1152, 0.8863], ["O", 0.9984, 0.8067, 0.8143], ["O", 0.2732, 0.4624, 0.5527], ["O", 0.8084, 0.2527, 0.5801], ["O", 0.0411, 0.1932, 0.9136], ["O", 0.978, 0.3804, 0.5571], ["O", 0.1198, 0.0428, 0.7736], ["O", 0.0542, 0.9956, 0.2965], ["O", 0.1092, 0.0764, 0.5497], ["O", 0.1627, 0.1387, 0.1093], ["O", 0.8976, 0.584, 0.8356], ["O", 0.7394, 0.0196, 0.1511], ["Sn", 0.4163, 0.5285, 0.4346], ["Sn", 0.1562, 0.7294, 0.7803], ["O", 0.6929, 0.2601, 0.0861], ["O", 0.5079, 0.1341, 0.9784], ["O", 0.5831, 0.208, 0.7478], ["O", 0.225, 0.3928, 0.1466], ["Sn", 0.3359, 0.1091, 0.0843], ["O", 0.3646, 0.909, 0.6513], ["Sn", 0.9901, 0.2048, 0.5865], ["Sn", 0.0989, 0.5096, 0.553], ["Ta", 0.7007, 0.4256, 0.1057], ["Sn", 0.7541, 0.1899, 0.734], ["O", 0.7978, 0.7162, 0.6681], ["O", 0.7581, 0.8799, 0.805], ["O", 0.937, 0.1581, 0.1481], ["O", 0.4384, 0.3587, 0.3847], ["Sn", 0.0387, 0.0094, 0.1212], ["O", 0.6711, 0.4408, 0.9289], ["O", 0.2149, 0.2527, 0.3529], ["Ta", 0.2215, 0.982, 0.6414], ["Ta", 0.8101, 0.4299, 0.5389], ["O", 0.1434, 0.7895, 0.3289]]}, "run_times": ["r²SCAN and HSE06 on the channel's crystal in our DFT code (4 atoms): 11 s on 16 vCPUs (Intel Xeon).", "melt, quench and vibrations of the glass with PET-MAD, 6 runs (112 atoms): 1,865 to 2,452 s each on 4 vCPUs (AMD EPYC).", "r²SCAN relaxation of the glass in our DFT code, 6 runs (112 atoms): 153 to 952 s each on 16 vCPUs (AMD EPYC, Intel Xeon).", "levels of the glass in our DFT code, once with HSE06 and twice with dielectric-dependent PBE0, 6 runs (112 atoms): 381 to 1,181 s each on 16 vCPUs (AMD EPYC, Intel Xeon).", "melt and quench of the insulator on the channel with PET-MAD, 10 runs (289 atoms): 786 to 1,802 s each on 16 vCPUs (AMD EPYC, Intel Xeon).", "r²SCAN relaxation of the stack in our DFT code, 10 runs (379 atoms): 416 to 886 s each on 16 vCPUs (AMD EPYC, Intel Xeon)."]}